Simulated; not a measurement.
{"formula": "CaNb2O6", "space_group": "C2/m", "property": "dielectric response", "method": {"name": "r²SCAN perturbation theory, at 0 K", "program": "dft", "known_error": "In our tests against measurements, in r²SCAN, electronic permittivities under 5, in transition metals' compounds, were typically 10% off (4 crystals), and static ones under 20 were 4% off (85, mostly measured at room temperature)."}, "notes": ["The indices and the reflectance, at normal incidence, hold well below the gap and above the vibrations, and the polarisability is by Clausius and Mossotti's relation. A single permittivity is a mean over directions, and the single index and the reflectance follow from the mean electronic permittivity. The principal indices are listed lowest first, and the birefringence is their spread.", "Tensors have x along a and y in the plane of a and b, and a Born tensor is that of the atom at its site's listed position, with a row for each direction of the field. An element's sites are numbered in the structure's order.", "The listed frequencies are harmonic, at Γ and transverse, with each degenerate set given once. Stability away from Γ wasn't calculated.", "The remaining notes are on the crystal's structure and ground state.", "In a wide-gap oxide of Ti, V, Nb, Ta, Mo or W, the gap in r²SCAN is typically 0 to 15% below the measured edge of absorption, by our tests."], "caution": "The crystal's structure or ground state is in some doubt; see the notes after the results.", "structure": {"cell": {"a": 9.989, "b": 3.816, "c": 7.229, "beta": 115.85}, "sites": [["Ca", "2a", 0, 0, 0], ["Nb", "4i", 0.18, 0, 0.6304], ["O", "4i", 0.0182, 0, 0.6888], ["O", "4i", 0.2993, 0, 0.432], ["O", "4i", 0.3377, 0, 0.8803]], "relaxed_in": "r²SCAN", "starting_structure": "a guess, made by putting other elements into another crystal's structure, and relaxing or resizing it with learned potentials"}, "values": {"static_permittivity": 15.0, "electronic_permittivity": 3.96, "ionic_permittivity": 11.1, "refractive_index": 1.99, "principal_refractive_indices": [1.865, 2.04, 2.059], "birefringence": 0.194, "reflectance_below_the_gap": 0.11, "electronic_polarisability_Å3_per_formula_unit": 14.7, "static_permittivity_tensor": [[17.6, 0, 3.7], [0, 17.3, 0], [3.7, 0, 10.2]], "electronic_permittivity_tensor": [[4.14, 0, 0.26], [0, 4.16, 0], [0.26, 0, 3.58]], "born_charges_e": [{"site": "Ca", "mean": 2.77, "tensor": [[2.75, 0, -0.37], [0, 2.43, 0], [0.39, 0, 3.12]]}, {"site": "Nb", "mean": 5.54, "tensor": [[5.96, 0, 0.98], [0, 6.36, 0], [0.51, 0, 4.31]]}, {"site": "O1", "mean": -2.15, "tensor": [[-3.65, 0, -0.1], [0, -1.02, 0], [-0.11, 0, -1.79]]}, {"site": "O2", "mean": -2.69, "tensor": [[-1.89, 0, 0.53], [0, -4.98, 0], [0.56, 0, -1.18]]}, {"site": "O3", "mean": -2.09, "tensor": [[-1.8, 0, -1.23], [0, -1.58, 0], [-1.16, 0, -2.89]]}], "infrared_active_frequencies_cm-1": [146, 160, 206, 243, 255, 286, 301, 379, 490, 515, 697, 809], "permittivity_that_each_adds": [0.07, 1.47, 2.4, 0.48, 1.93, 0.85, 0.9, 0.18, 0.45, 1.48, 0.7, 0.17], "other_optical_frequencies_cm-1": [144, 160, 205, 215, 263, 303, 313, 458, 488, 664, 742, 862], "highest_polar_longitudinal_frequency_cm-1": 898}, "measured": ["Measured on CaNb2O6 (Pbcn): highest zone-centre phonon 904 cm⁻¹ (powder, FT-Raman at room temperature).", "Measured on CaNb2O6 (Pbcn): refractive index 2.07 (along a, alpha index).", "Measured on CaNb2O6 (fersmite, Pbcn): refractive index 2.07 (at 589 nm, least principal value, natural mineral, about 6 wt% rare-earth oxides and 2 wt% TiO2).", "Measured on CaNb2O6 (Pbcn): refractive index 2.1 (along b, immersion in S-Se melts).", "Measured on CaNb2O6 (Pbcn): static permittivity 18.1 (powder, microwave dielectric measurement).", "Measured on CaNb2O6 (Pbcn): static permittivity 22.8 (298 K, component 11, at 5-500 kHz)."], "ground_state": {"method": "r²SCAN", "program": "dft", "energy_above_hull_meV_per_atom": 16, "magnetic_order": "none"}, "notes_on_the_results": {"notes": ["Of the 11.1 that the ions add to the mean permittivity, 2.40 comes from the vibration at 206 cm⁻¹ (kinetic energy 69% O and 29% Ca), 1.93 from that at 255 cm⁻¹ (81% O and 14% Nb) and 1.48 from that at 515 cm⁻¹ (93% O). The lowest vibration that adds 0.1 or more is at 160 cm⁻¹ (68% Ca and 26% O), and adds 1.47. The polar vibrations' mean frequency, weighted by what each adds and taken over inverse squares, is 246 cm⁻¹.", "The lowest optical vibration's kinetic energy is 92% Nb, and the highest one's 90% O and 10% Nb.", "The structure's symmetry forbids piezoelectricity.", "The remaining notes are on the crystal's structure and ground state.", "The crystal's relaxation moved far from the starting structure.", "The crystal lies 16 meV per atom above another structure of this formula, a measured one (COD 9000191) in space group Pbcn."]}, "run_times": {"this_property": ["r²SCAN DFPT Γ-point phonons, permittivity and Born charges with their ground state (9 atoms, 72 k-points, further k-points of its own for the field's response): 13 s on 16 vCPUs (AMD EPYC)."]}}